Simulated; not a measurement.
{"material": "amorphous SiO₂/largely crystalline HfO₂ with an oxide layer of Ta, at 10.9×10¹⁴ cations/cm²", "family": "thinner and thicker dipole layers between amorphous silica and largely crystalline hafnia", "design": {"dopant": "Ta", "codopant": null, "share": 50, "cations": 12}, "added_cations_1e14_per_cm2": {"Ta": 10.88}, "method": "Learned potentials made this structure. NEP89 quenched the two films, and PET-MAD relaxed them, and then, with every mass set to 25 u, melted the middle of the stack at 5000 K, held it at 3200 K for 4.5 ps, cooled it to 1400 K in 9 ps and then to 100 K, and relaxed it. r²SCAN at 500 eV (PAW, Γ point, dipole correction) then relaxed it for up to 12 steps, towards 0.12 eV/Å. Atoms tagged 0 stayed where the potentials put them, and those tagged 2 moved as one body. The undoped stacks' and crystalline oxides' values were calculated beforehand in the DFT code, with the same PAW files. A threshold shift is the vacuum step of a blank, which is the same stack with a layer of HfO₂, less this stack's. The blank's layer has as many cations as this one. What HSE06 adds to the blank is taken from a blank with eight. No cell was tested for whether bonds still join the silica to the hafnia.", "check_against_measurements": "At this dose the method failed its check. With La, Al and Y, mean shifts from the blank were 0.37 V off, where predicting no shift gives 0.29, though the three came out in the measured order. From the stack with no layer, which wasn't the check's zero, they were 0.20 V off. The measured values were interpolated or scaled from other doses, and the other elements and quantities are unchecked at this one. Measured with Ta alone, in other stacks: about +0.1 V from a cap of unknown dose (Sato et al., VLSI Symposium 2008).", "limits": "There is no silicon channel, gate metal or fixed charge, and the layer was put at the interface by hand. The potentials have no explicit long-range electrostatics. PET-MAD's energies favour large dipoles more than r²SCAN's do, so it probably exaggerates differences between layers. The slab's free faces can set its gap. The melt's height is fixed by an assumed volume for each oxide, which the added thickness mostly repeats.", "note": "This is one small glass. Its step scatters from glass to glass by 0.6 to 1.2 V, depending on the layer, so only the mean of many is a prediction. A state's shares are as the DFT code divides it among the atoms, and another division would give other shares.", "zero_of_the_shifts": "The blank only adds HfO₂ to HfO₂, which should shift nothing, yet its vacuum step lies 0.41 ± 0.05 V from that of the stack with no layer, for an unknown cause. So the zero of these shifts is unsure by about that much, and those from the blank were mostly more negative than the measured ones. This layer's mean shift is negative from the blank and positive from the stack with no layer, so the calculation doesn't show which way it moves a threshold.", "threshold_shift_of_all_cells_V": {"mean": -0.365, "standard_error": 0.061, "cells": 128, "mean_from_the_stack_with_no_layer": 0.045}, "r2SCAN": {"vacuum_step_hafnia_less_silica_eV": -1.273, "slab_gap_eV": 3.381, "highest_filled_state_shares": {"O": 0.93, "Si": 0.0, "Hf": 0.05, "Ta": 0.01}, "lowest_empty_state_shares": {"O": 0.38, "Si": 0.01, "Hf": 0.08, "Ta": 0.54}, "threshold_shift_V": -0.504, "largest_force_left_eV_per_angstrom": 0.078, "dopants": {"Ta": {"effective_coordination_number": 4.99, "oxygen_bond_angstrom": 1.936, "share_of_its_oxygens_on_Si": 0.19, "share_of_its_oxygens_on_Hf": 0.47}}, "Si_O_Si_bridges": 44, "oxygens_on_one_Si": 8, "O_O_bonds": 0}, "structure_from_the_learned_potentials": {"cell_angstrom": [10.5, 10.5, 31.0], "elements": "O O O Si O O Si Si O O O O O O Si O O Si Si O O O Si O O Si Si Si Si O O O Si Si O O O O O O O O O Si O Si O O O O O O Si Si Si O Si O Si O Si O O Si O Si Si O O O O O O O Hf O O O Hf O O O Hf O O O O Hf Hf Hf O Hf Hf Hf O Hf Hf O Hf O Hf Hf O O O Hf Hf O O O O O Hf O O O Hf O O O Hf Hf O Hf O Hf Hf O O O O O O O O O Hf O O O O O O O O O O O Ta O Ta O O Ta O O Ta O Ta Ta O O Ta Ta O O O Ta O Ta O O O O O O Ta O O Ta O O O O O O", "tags": "001010111011001110000110000011110101011110001100110011000111111100001100212122211211121222112121112111212212211112122212222121111112221122221212111111111111111111111111111111111111111111", "positions_angstrom": [[1.993, 1.491, 8.717], [4.124, 2.274, 7.32], [3.152, 9.342, 10.657], [9.264, 4.665, 5.796], [8.858, 9.228, 10.317], [5.684, 2.677, 5.289], [6.152, 9.553, 8.498], [3.341, 2.864, 11.007], [8.879, 3.272, 12.523], [8.797, 4.752, 7.351], [6.645, 2.918, 11.279], [0.999, 5.696, 9.557], [2.145, 7.383, 7.781], [10.11, 0.345, 8.473], [6.516, 6.544, 9.285], [0.64, 0.062, 10.824], [3.69, 3.473, 9.528], [0.971, 0.713, 7.71], [4.201, 2.12, 5.715], [4.209, 0.537, 5.353], [8.827, 8.846, 5.806], [0.692, 2.238, 15.674], [9.698, 0.096, 10.063], [0.707, 1.694, 6.427], [6.186, 9.282, 5.785], [2.077, 8.446, 6.548], [9.853, 7.606, 6.116], [4.667, 9.713, 6.173], [5.784, 3.772, 12.38], [3.007, 5.861, 11.346], [7.865, 6.78, 10.172], [6.698, 5.029, 8.668], [0.854, 7.152, 8.745], [8.168, 8.027, 11.168], [7.365, 2.613, 7.42], [5.11, 6.684, 10.096], [4.688, 10.034, 7.762], [3.583, 1.295, 10.817], [0.496, 4.885, 15.463], [0.915, 8.173, 10.007], [4.26, 3.235, 12.292], [10.065, 7.369, 7.742], [2.804, 2.816, 5.142], [7.881, 3.848, 8.338], [8.78, 1.233, 10.773], [8.263, 2.721, 11.105], [1.689, 9.894, 7.152], [1.978, 3.761, 7.419], [9.007, 7.518, 12.446], [5.707, 10.164, 9.958], [3.549, 8.567, 5.872], [7.71, 10.076, 7.809], [4.373, 10.4, 10.895], [1.602, 5.136, 10.975], [2.926, 2.761, 8.288], [8.186, 3.61, 5.123], [1.425, 3.113, 6.033], [6.373, 7.927, 8.378], [8.232, 3.901, 13.918], [8.726, 3.283, 15.313], [4.514, 6.4, 11.563], [7.341, 1.176, 21.562], [5.613, 5.353, 12.149], [1.567, 9.243, 11.043], [9.304, 6.249, 5.38], [7.235, 2.443, 5.798], [7.643, 9.903, 6.198], [7.726, 0.898, 5.507], [8.627, 3.505, 9.72], [1.846, 3.512, 11.168], [0.268, 4.088, 5.463], [0.856, 7.983, 5.564], [8.407, 4.745, 25.824], [9.557, 8.159, 22.191], [1.863, 2.992, 25.448], [1.254, 6.196, 20.795], [8.405, 1.246, 25.82], [0.391, 9.993, 24.063], [9.778, 8.242, 24.35], [4.614, 7.802, 17.506], [2.005, 0.383, 20.729], [0.389, 2.994, 24.061], [5.701, 8.18, 19.508], [6.338, 9.677, 18.257], [9.549, 4.817, 22.073], [3.114, 10.0, 23.865], [0.898, 3.684, 18.14], [1.864, 9.993, 25.451], [1.864, 6.492, 25.444], [7.114, 6.492, 25.452], [5.243, 4.099, 18.366], [0.798, 4.354, 20.075], [4.53, 8.245, 24.347], [3.358, 9.837, 21.855], [3.158, 8.245, 25.817], [3.461, 2.981, 21.448], [8.222, 6.348, 21.802], [10.223, 7.718, 14.62], [7.11, 2.992, 25.449], [4.358, 9.769, 20.014], [8.048, 3.138, 21.497], [7.093, 3.373, 17.818], [0.715, 1.244, 25.877], [2.006, 8.852, 19.088], [3.158, 4.742, 25.815], [9.777, 1.243, 24.349], [8.235, 9.966, 21.737], [5.966, 8.247, 25.877], [5.64, 2.992, 24.059], [3.767, 1.968, 19.563], [4.19, 1.23, 22.224], [0.258, 7.189, 18.305], [2.197, 1.08, 16.178], [3.116, 6.494, 23.861], [1.893, 8.389, 21.723], [5.642, 6.495, 24.062], [4.525, 1.242, 24.349], [0.717, 4.746, 25.874], [9.048, 6.826, 19.998], [8.365, 9.993, 23.866], [7.113, 9.993, 25.449], [9.776, 4.743, 24.35], [8.408, 8.243, 25.822], [0.2, 1.276, 20.64], [0.717, 8.24, 25.875], [3.141, 6.601, 21.623], [0.342, 8.081, 20.385], [2.594, 10.387, 14.609], [9.048, 4.904, 17.772], [7.033, 8.401, 21.045], [6.982, 4.865, 21.737], [8.364, 6.493, 23.866], [0.392, 6.492, 24.055], [5.965, 4.743, 25.874], [0.259, 10.106, 15.622], [9.761, 1.168, 22.289], [4.529, 4.743, 24.345], [5.964, 1.242, 25.875], [3.111, 2.989, 23.862], [3.156, 1.245, 25.825], [4.021, 4.786, 22.161], [8.362, 2.997, 23.865], [4.025, 7.03, 19.86], [5.644, 9.994, 24.056], [9.158, 9.195, 17.944], [4.294, 5.429, 16.381], [2.167, 8.308, 16.292], [9.745, 2.966, 20.192], [2.746, 7.576, 17.893], [2.343, 5.79, 17.854], [3.081, 0.363, 19.011], [6.862, 6.896, 18.324], [4.936, 10.326, 12.426], [5.68, 8.878, 13.353], [6.11, 1.863, 16.972], [6.719, 8.434, 11.778], [5.857, 6.403, 16.478], [4.41, 8.154, 22.257], [8.962, 6.8, 18.008], [9.395, 0.108, 16.879], [7.768, 0.043, 16.047], [6.855, 4.898, 16.468], [3.502, 4.186, 17.858], [5.903, 0.045, 16.704], [7.269, 3.184, 19.695], [5.303, 9.669, 15.108], [3.884, 0.164, 17.255], [10.23, 3.487, 16.643], [4.428, 7.601, 12.671], [0.468, 6.012, 13.99], [6.62, 3.676, 13.77], [2.872, 4.268, 19.787], [1.398, 8.932, 12.631], [1.478, 2.901, 21.344], [0.582, 5.421, 12.218], [9.141, 1.964, 17.546], [1.479, 8.88, 14.558], [1.4, 0.777, 18.056], [7.573, 9.136, 13.986], [8.246, 7.462, 14.302], [6.258, 7.055, 14.671], [2.034, 6.929, 14.17], [9.798, 9.965, 20.341], [8.738, 5.481, 13.976], [8.335, 7.274, 16.234], [3.19, 2.756, 16.689]]}, "structure_after_r2SCAN": {"cell_angstrom": [10.5, 10.5, 31.0], "elements": "O O O Si O O Si Si O O O O O O Si O O Si Si O O O Si O O Si Si Si Si O O O Si Si O O O O O O O O O Si O Si O O O O O O Si Si Si O Si O Si O Si O O Si O Si Si O O O O O O O Hf O O O Hf O O O Hf O O O O Hf Hf Hf O Hf Hf Hf O Hf Hf O Hf O Hf Hf O O O Hf Hf O O O O O Hf O O O Hf O O O Hf Hf O Hf O Hf Hf O O O O O O O O O Hf O O O O O O O O O O O Ta O Ta O O Ta O O Ta O Ta Ta O O Ta Ta O O O Ta O Ta O O O O O O Ta O O Ta O O O O O O", "tags": "001010111011001110000110000011110101011110001100110011000111111100001100212122211211121222112121112111212212211112122212222121111112221122221212111111111111111111111111111111111111111111", "positions_angstrom": [[1.993, 1.491, 8.717], [4.124, 2.274, 7.32], [3.176, 9.321, 10.634], [9.264, 4.665, 5.796], [8.909, 9.156, 10.238], [5.684, 2.677, 5.289], [6.161, 9.538, 8.471], [3.374, 2.822, 10.988], [8.897, 3.129, 12.49], [8.797, 4.752, 7.351], [6.642, 2.81, 11.248], [1.006, 5.67, 9.504], [2.145, 7.383, 7.781], [10.11, 0.345, 8.473], [6.502, 6.513, 9.187], [0.648, 0.013, 10.84], [3.73, 3.448, 9.518], [0.971, 0.713, 7.71], [4.201, 2.12, 5.715], [4.209, 0.537, 5.353], [8.827, 8.846, 5.806], [0.761, 1.885, 15.577], [9.722, 0.044, 10.047], [0.707, 1.694, 6.427], [6.186, 9.282, 5.785], [2.077, 8.446, 6.548], [9.853, 7.606, 6.116], [4.667, 9.713, 6.173], [5.811, 3.704, 12.335], [3.031, 5.774, 11.272], [7.902, 6.705, 10.0], [6.659, 4.985, 8.605], [0.854, 7.152, 8.745], [8.224, 7.92, 11.017], [7.365, 2.613, 7.42], [5.104, 6.658, 10.007], [4.688, 10.034, 7.762], [3.642, 1.26, 10.805], [0.684, 4.519, 15.301], [0.931, 8.146, 10.004], [4.269, 3.199, 12.293], [10.065, 7.369, 7.742], [2.804, 2.816, 5.142], [7.881, 3.848, 8.338], [8.766, 1.153, 10.73], [8.26, 2.637, 11.07], [1.689, 9.894, 7.152], [1.978, 3.761, 7.419], [9.083, 7.328, 12.25], [5.741, 10.135, 9.932], [3.549, 8.567, 5.872], [7.71, 10.076, 7.809], [4.413, 10.358, 10.87], [1.62, 5.066, 10.895], [2.926, 2.761, 8.288], [8.186, 3.61, 5.123], [1.425, 3.113, 6.033], [6.362, 7.914, 8.309], [8.283, 3.758, 13.892], [8.755, 3.073, 15.273], [4.539, 6.32, 11.474], [7.733, 0.764, 21.294], [5.662, 5.268, 12.004], [1.599, 9.204, 11.033], [9.304, 6.249, 5.38], [7.235, 2.443, 5.798], [7.643, 9.903, 6.198], [7.726, 0.898, 5.507], [8.619, 3.48, 9.718], [1.864, 3.44, 11.101], [0.268, 4.088, 5.463], [0.856, 7.983, 5.564], [8.866, 4.325, 25.527], [10.02, 7.772, 21.906], [2.322, 2.573, 25.151], [1.615, 5.857, 20.589], [8.864, 0.826, 25.522], [0.85, 9.574, 23.765], [10.237, 7.823, 24.052], [5.18, 7.938, 17.248], [2.354, -0.032, 20.565], [0.848, 2.575, 23.763], [6.106, 7.992, 19.379], [6.759, 9.607, 18.28], [10.009, 4.451, 21.714], [3.573, 9.58, 23.567], [1.008, 3.458, 18.051], [2.322, 9.574, 25.153], [2.323, 6.072, 25.146], [7.573, 6.073, 25.154], [5.449, 3.765, 18.161], [0.983, 4.013, 20.048], [4.988, 7.825, 24.049], [3.766, 9.422, 21.593], [3.617, 7.826, 25.519], [3.792, 2.581, 21.25], [8.59, 6.017, 21.525], [10.342, 7.473, 14.545], [7.569, 2.573, 25.151], [4.71, 9.483, 19.779], [8.343, 2.732, 21.184], [7.261, 3.109, 17.541], [1.174, 0.824, 25.579], [2.467, 8.493, 18.765], [3.617, 4.323, 25.517], [10.236, 0.824, 24.051], [8.717, 9.598, 21.47], [6.425, 7.827, 25.579], [6.098, 2.572, 23.761], [4.011, 1.648, 19.37], [4.601, 0.838, 21.953], [0.498, 7.045, 17.976], [2.402, 0.947, 16.062], [3.575, 6.075, 23.563], [2.366, 7.968, 21.414], [6.101, 6.075, 23.764], [4.984, 0.823, 24.051], [1.176, 4.326, 25.577], [9.481, 6.405, 19.739], [8.824, 9.574, 23.568], [7.572, 9.574, 25.151], [10.234, 4.324, 24.052], [8.867, 7.824, 25.525], [0.584, 0.88, 20.291], [1.176, 7.821, 25.578], [3.577, 6.162, 21.254], [0.786, 7.704, 20.1], [2.731, 10.209, 14.515], [9.204, 4.698, 17.464], [7.509, 7.976, 20.866], [7.396, 4.509, 21.524], [8.823, 6.074, 23.569], [0.851, 6.073, 23.757], [6.424, 4.324, 25.576], [0.454, 9.752, 15.597], [10.213, 0.665, 21.993], [4.988, 4.323, 24.047], [6.422, 0.823, 25.578], [3.57, 2.569, 23.564], [3.615, 0.825, 25.527], [4.471, 4.377, 21.884], [8.82, 2.577, 23.567], [4.449, 6.7, 19.47], [6.103, 9.575, 23.758], [9.277, 8.865, 17.783], [4.512, 5.636, 16.646], [2.628, 8.009, 16.045], [10.009, 2.53, 19.989], [3.327, 7.223, 17.593], [2.471, 5.592, 17.79], [3.358, 0.022, 18.819], [7.178, 6.648, 18.228], [5.014, 10.247, 12.382], [5.789, 8.763, 13.225], [6.311, 1.557, 16.723], [6.774, 8.314, 11.619], [6.296, 6.396, 16.354], [4.873, 7.726, 21.902], [9.247, 6.61, 17.793], [9.558, -0.18, 16.773], [7.972, -0.29, 15.891], [6.895, 4.71, 16.272], [3.698, 4.04, 17.77], [6.126, -0.271, 16.643], [7.525, 2.85, 19.415], [5.508, 9.452, 14.99], [4.103, -0.011, 17.054], [10.378, 3.227, 16.548], [4.479, 7.511, 12.589], [0.564, 5.756, 13.92], [6.66, 3.628, 13.716], [3.148, 4.031, 19.675], [1.446, 8.792, 12.588], [1.798, 2.49, 21.099], [0.571, 5.303, 12.11], [9.293, 1.679, 17.409], [1.674, 8.649, 14.497], [1.63, 0.543, 17.985], [7.729, 9.014, 13.765], [8.393, 7.343, 14.079], [6.455, 6.888, 14.431], [2.126, 6.681, 14.007], [10.214, 9.557, 20.017], [8.868, 5.31, 13.924], [8.319, 7.088, 16.074], [3.304, 2.684, 16.518]]}, "run_times": ["melt and quench of 2 cells with the learned potential PET-MAD, 64 runs (186 atoms): 2,757 to 5,511 s each on 4 vCPUs (AMD EPYC, Intel Xeon).", "r²SCAN relaxation, 128 runs (186 atoms): 140 to 1,916 s each on 16 vCPUs (AMD EPYC, Intel Xeon).", "HSE06 single point, 4 runs (186 atoms): 699 to 1,373 s each on 16 vCPUs (AMD EPYC, Intel Xeon)."]}